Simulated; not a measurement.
{"series": "Loss of X from Rh(cod)X as a radical, in the gas", "what_changes": "the ligand X", "about": "These values are gathered from the members' own records, and the series may have further members that aren't given here. A pair of members is compared in the methods that have both. The methods disagree on it if two put it in opposite orders, each by more than any stated margin, and it's otherwise too close to tell if one is within that margin. Signs are counted likewise. A percentage is null where the mean size is within the margin. Agreement between methods doesn't show that they're right.", "quantities": [{"quantity": "the reaction's enthalpy at 298 K, in kJ/mol", "methods_and_checks": ["Single points, in Gaussian bases, on PBE0-D3(BJ) structures, with shared vibrational and spin–orbit terms. CCSD(T) is in a triple-zeta basis, with MP2's correction to quadruple zeta. A member may never have been made. The check that follows covers only the members that are marked as within it. On 30 measured transition metals' bond enthalpies (nearly all to F, Cl or methyl, and none of them to Zr or Hf), ωB97M-V is off by a mean of 18 kJ/mol (4.8%), and passes the marks that were set beforehand."], "members": [{"member": "RhCp(cod) (X = Cp)", "note": "ωB97M-V's reaction energy is 28 kJ/mol below CCSD(T)'s 434 (both electronic), so the main value is unsure. Its own record has more doubts.", "ωB97M-V": 388.5, "PBE0-D3(BJ)": 381.9, "r²SCAN-D4": 382.6, "ωB97M(2)": 436.0, "CCSD(T)": 416.5}, {"member": "Rh(MeCp)(cod) (X = MeCp, methylcyclopentadienyl)", "note": "ωB97M-V's reaction energy is 32 kJ/mol below CCSD(T)'s 430 (both electronic), so the main value is unsure. Its own record has more doubts.", "ωB97M-V": 382.1, "PBE0-D3(BJ)": 374.2, "r²SCAN-D4": 374.5, "ωB97M(2)": 431.7, "CCSD(T)": 413.6}, {"member": "Rh(EtCp)(cod) (X = EtCp, ethylcyclopentadienyl)", "note": "ωB97M-V's reaction energy is 32 kJ/mol below CCSD(T)'s 433 (both electronic), so the main value is unsure. Its own record has more doubts.", "ωB97M-V": 385.7, "PBE0-D3(BJ)": 377.4, "r²SCAN-D4": 376.9, "ωB97M(2)": 435.2, "CCSD(T)": 417.2}, {"member": "Rh(C5Me5)(cod) (X = C5Me5, pentamethylcyclopentadienyl)", "note": "The reaction energy by ωB97M(2) lies 54 kJ/mol outside the range of ωB97M-V, PBE0-D3(BJ) and r²SCAN-D4. Either side may be wrong, as where one determinant describes a species badly.", "ωB97M-V": 385.8, "PBE0-D3(BJ)": 373.2, "r²SCAN-D4": 371.4, "ωB97M(2)": 439.8}, {"member": "Rh(allyl)(cod) (X = allyl, allyl)", "note": "The reaction energy by ωB97M(2) lies 36 kJ/mol outside the range of ωB97M-V, PBE0-D3(BJ) and r²SCAN-D4. Either side may be wrong, as where one determinant describes a species badly. The DFT code warned of allyl in CCSD(T) (reference not lowest), so that method's value is less sure.", "ωB97M-V": 308.4, "PBE0-D3(BJ)": 301.7, "r²SCAN-D4": 304.8, "ωB97M(2)": 344.4, "CCSD(T)": 327.0}, {"member": "RhCl(cod) (X = Cl)", "ωB97M-V": 395.7, "PBE0-D3(BJ)": 397.4, "r²SCAN-D4": 412.1, "ωB97M(2)": 410.3, "CCSD(T)": 402.1}, {"member": "Rh(acac)(cod) (X = acac, acetylacetonato)", "ωB97M-V": 417.1, "PBE0-D3(BJ)": 410.7, "r²SCAN-D4": 429.3, "ωB97M(2)": 446.4, "CCSD(T)": 435.0}, {"member": "Rh(hfac)(cod) (X = hfac, hexafluoroacetylacetonato)", "ωB97M-V": 457.0, "PBE0-D3(BJ)": 451.9, "r²SCAN-D4": 469.9, "ωB97M(2)": 484.5}, {"member": "Rh(thd)(cod) (X = thd, 2,2,6,6-tetramethyl-3,5-heptanedionato)", "ωB97M-V": 429.0, "PBE0-D3(BJ)": 421.3, "r²SCAN-D4": 438.5, "ωB97M(2)": 459.5}, {"member": "Rh(Me-amd)(cod) (X = Me-amd, N,N'-dimethylacetamidinato)", "note": "ωB97M-V's reaction energy is 27 kJ/mol below CCSD(T)'s 413 (both electronic), so the main value is unsure. The DFT code warned of Me-amd in CCSD(T) (reference not lowest), so that method's value is less sure. Its own record has more doubts.", "ωB97M-V": 370.7, "PBE0-D3(BJ)": 362.4, "r²SCAN-D4": 369.6, "ωB97M(2)": 407.1, "CCSD(T)": 397.4}, {"member": "Rh(iPr-amd)(cod) (X = iPr-amd, N,N'-diisopropylacetamidinato)", "ωB97M-V": 376.5, "PBE0-D3(BJ)": 366.6, "r²SCAN-D4": 370.5, "ωB97M(2)": 410.8}], "agreement": {"margin": 4.0, "all methods": {"on_each_member's_sign": {"agree": 11, "disagree": 0}, "on_each_pair's_order": {"agree": 39, "disagree": 5, "too_close_to_tell": 11}}, "PBE0-D3(BJ) against ωB97M-V": {"on_each_member's_sign": {"agree": 11, "disagree": 0}, "on_each_pair's_order": {"agree": 50, "disagree": 0, "too_close_to_tell": 5}, "mean_difference": -7.07, "mean_absolute_difference_as_percent_of_the_mean_size": 1.9, "mean_absolute_difference_in_changes_between_members_as_percent_of_their_mean_size": 9.0}, "r²SCAN-D4 against ωB97M-V": {"on_each_member's_sign": {"agree": 11, "disagree": 0}, "on_each_pair's_order": {"agree": 46, "disagree": 0, "too_close_to_tell": 9}, "mean_difference": 0.327, "mean_absolute_difference_as_percent_of_the_mean_size": 2.3, "mean_absolute_difference_in_changes_between_members_as_percent_of_their_mean_size": 29.8}, "ωB97M(2) against ωB97M-V": {"on_each_member's_sign": {"agree": 11, "disagree": 0}, "on_each_pair's_order": {"agree": 43, "disagree": 4, "too_close_to_tell": 8}, "mean_difference": 37.2, "mean_absolute_difference_as_percent_of_the_mean_size": 9.5, "mean_absolute_difference_in_changes_between_members_as_percent_of_their_mean_size": 33.9}, "CCSD(T) against ωB97M-V": {"on_each_member's_sign": {"agree": 7, "disagree": 0}, "on_each_pair's_order": {"agree": 15, "disagree": 3, "too_close_to_tell": 3}, "mean_difference": 22.9, "mean_absolute_difference_as_percent_of_the_mean_size": 6.1, "mean_absolute_difference_in_changes_between_members_as_percent_of_their_mean_size": 29.3}}}]}